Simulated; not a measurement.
{"formula": "Bi2GeS4", "space_group": "R-3m", "property": "Seebeck coefficient against doping and temperature", "of": {"carriers": "holes"}, "method": {"name": "Boltzmann equation at a constant relaxation time, on r²SCAN's bands with spin–orbit coupling and without rVV10", "program": "The DFT code and BoltzTraP2 26.3.1", "known_error": "In our tests on 18 doped crystals with gaps under 1 eV in r²SCAN, it missed 76 measured coefficients by 24 μV/K in the median, and nine in ten by under 100. Our checks add no k-points between the lines that a note describes, so a value can occasionally be off by several times what they show, above all where many bands cross near an edge, as in a supercell."}, "notes": ["Each mass is that of one parabolic band with as many holes and the same conductivity or Seebeck coefficient. Those are of the holes alone, and count the undoped crystal's own among them.", "The values without an axis are for grains of all orientations side by side.", "While one sign of carrier conducts, the coefficient depends on how the relaxation time changes with energy, and not on its length. The second set of values has scattering in proportion to the density of states, which in doped crystals missed measurements by more, nearly always falling short, and sometimes had the wrong sign.", "Doping only moves the Fermi level in the static crystal's bands, which is crude at 10²¹ per cm³. Phonon drag and polarons are left out, and whether the crystal can be so doped or so heated isn't calculated.", "The remaining notes are on the crystal's structure and ground state.", "The ground state's two gaps alone don't show whether spin–orbit coupling has inverted the bands.", "Without spin–orbit coupling, the gap in r²SCAN+rVV10 of a compound of Pb, Bi or Po can be far wider than the real one, as it is in PbTe and Bi₂Te₃.", "With spin–orbit coupling a gap in r²SCAN+rVV10 is usually too narrow, unless the bands are inverted, so it needn't be nearer the real one than the gap without."], "caution": "Some of these results are doubtful; see the notes after them.", "structure": {"cell": {"a": 3.959, "c": 37.547}, "sites": [["Bi", "6c", 0, 0, 0.4238], ["Ge", "3a", 0, 0, 0], ["S", "6c", 0, 0, 0.1294], ["S", "6c", 0, 0, 0.2936]], "relaxed_in": "r²SCAN+rVV10", "starting_structure": "a calculated one, made by putting other elements into a structure from the Materials Project or the Crystallography Open Database and relaxing it with the learned potential PET-OMat"}, "values": {"net_doping_per_cm3": [1e+18, 1e+19, 1e+20, 1e+21], "seebeck_coefficient_microvolt_per_K": {"300 K": [569, 373, 197, 93], "600 K": [383, 499, 313, 146], "900 K": [40, 270, 357, 176]}, "seebeck_coefficient_with_scattering_by_density_of_states_microvolt_per_K": {"300 K": [489, 292, 113, 18], "600 K": [-268, 344, 210, 62], "900 K": [-260, -218, 213, 108]}, "seebeck_coefficient_by_axis_microvolt_per_K": {"a": {"300 K": [575, 380, 204, 101], "600 K": [270, 507, 325, 157], "900 K": [-56, 187, 364, 185]}, "c": {"300 K": [562, 366, 188, 80], "600 K": [624, 487, 295, 128], "900 K": [477, 488, 345, 159]}}, "conductivity_over_relaxation_time_1e18_per_ohm_m_s": {"300 K": [0.055, 0.55, 5.2, 40], "600 K": [0.069, 0.42, 4.0, 34], "900 K": [0.52, 0.59, 3.2, 28]}, "conductivity_over_relaxation_time_by_axis_1e18_per_ohm_m_s": {"a": {"300 K": [0.046, 0.45, 4.3, 37], "600 K": [0.07, 0.38, 3.6, 32], "900 K": [0.64, 0.63, 3.0, 27]}, "c": {"300 K": [0.074, 0.73, 6.8, 47], "600 K": [0.066, 0.5, 4.8, 37], "900 K": [0.28, 0.49, 3.5, 29]}}, "undoped_seebeck_coefficient_microvolt_per_K": {"300 K": -117, "600 K": -9, "900 K": 11}, "undoped_seebeck_coefficient_with_scattering_by_density_of_states_microvolt_per_K": {"300 K": -750, "600 K": -384, "900 K": -260}, "undoped_seebeck_coefficient_by_axis_microvolt_per_K": {"a": {"300 K": -359, "600 K": -142, "900 K": -82}, "c": {"300 K": 737, "600 K": 557, "900 K": 470}}, "undoped_conductivity_over_relaxation_time_1e18_per_ohm_m_s": {"300 K": 0.00016, "600 K": 0.059, "900 K": 0.53}, "undoped_conductivity_over_relaxation_time_by_axis_1e18_per_ohm_m_s": {"a": {"300 K": 0.00019, "600 K": 0.072, "900 K": 0.66}, "c": {"300 K": 0.00011, "600 K": 0.034, "900 K": 0.26}}, "undoped_carriers_of_each_sign_per_cm3": {"300 K": 1200000000000000.0, "600 K": 5.7e+17, "900 K": 6.5e+18}, "fermi_level_below_the_valence_band_top_eV": {"300 K": [-0.1, -0.04, 0.03, 0.14], "600 K": [-0.27, -0.16, -0.04, 0.11], "900 K": [-0.34, -0.29, -0.13, 0.07]}, "conductivity_mass_in_electron_masses": {"300 K": [0.51, 0.52, 0.55, 0.7], "600 K": [0.68, 0.68, 0.7, 0.83], "900 K": [0.88, 0.88, 0.89, 1.0]}, "seebeck_mass_in_electron_masses": {"300 K": [1.8, 1.8, 2.0, 3.3], "600 K": [2.5, 2.6, 2.6, 2.9], "900 K": [2.6, 2.6, 2.6, 2.6]}, "highest_power_factor_over_relaxation_time_1e10_W_per_m_K2_s": {"300 K": 35, "600 K": 73, "900 K": 85}, "doping_at_that_power_factor_per_cm3": {"300 K": 1e+21, "600 K": 9e+20, "900 K": 9e+20}, "seebeck_coefficient_at_that_power_factor_microvolt_per_K": {"300 K": 94, "600 K": 157, "900 K": 182}, "with_a_coefficient_of_at_least_100_microvolt_per_K": {"highest_power_factor_over_relaxation_time_1e10_W_per_m_K2_s": {"300 K": 34}, "doping_at_that_power_factor_per_cm3": {"300 K": 8e+20}, "seebeck_coefficient_at_that_power_factor_microvolt_per_K": {"300 K": 100}}, "gap_of_these_bands_eV": 0.5}, "ground_state": {"method": "r²SCAN+rVV10", "program": "dft", "energy_above_hull_meV_per_atom": 68, "magnetic_order": "none"}, "notes_on_the_results": {"notes": ["The undoped crystal's own electrons and holes change the coefficient by 10 μV/K or more up to 10¹⁸ per cm³ at 600 K and up to 10¹⁹ at 900 K, and the second set's often at heavier doping and lower temperature too. Those values hang on the gap, and on giving electrons and holes the same relaxation time. r²SCAN usually makes a gap too narrow. HSE06 gives these bands a gap of 0.73 eV.", "The bands have a gap of 0.50 eV, against a gap of 0.96 eV without spin–orbit coupling.", "The sums count the calculated bands' states within 1.2 eV of the band edges, with BoltzTraP2's limit on the Fermi function's argument (fd._FD_XMAX) set to 60. For the second set, our script finds the mean squared velocity at each energy in bins of 0.005 meV, on up to eight randomly shifted k-meshes.", "BoltzTraP2 interpolated the bands from 3,300 k-points that symmetry leaves distinct, and misses further points near the edges by about 1 meV. The crystal's lattice planes lie up to 12.5 Å apart, so each k-point near a band edge was put on a line of 16 across the zone, at right angles to those planes. As a check, the sums were repeated with lines of half as many, and with a Fourier series that is smoother from one line to the next, each time with other random shifts. That changes the given tables of Seebeck coefficients and conductivities by 1% or less, with a coefficient's size taken as at least 86 μV/K and at most 500.", "The undoped values hang on the gap, and the coefficient above all on the assumption that electrons and holes have the same relaxation time. At 900 K the two sets disagree even in its sign, so the bands alone don't settle it. At 300 K they hold only for a perfect crystal, since a real one's defects can outnumber so few carriers.", "The highest power factor is sought among the dopings of 10¹⁷ to 10²¹ per cm³ that give the coefficient the carriers' own sign, and leave the Fermi level within 0.5 eV of the gap. At 300 K its coefficient is under 100 μV/K in size, so the carriers' own conduction of heat would leave a poor thermoelectric.", "The remaining notes are on the crystal's structure and ground state.", "Another structure of this formula, one built by analogy with a form of PbBi₂S₄, in space group Pnma, lies 9 meV per atom below the crystal."]}, "run_times": {"this_property": ["r²SCAN single point, 2 runs (7 atoms): 4 s (256 k-points) and 6 s (64 k-points) on 4 vCPUs.", "r²SCAN single point with band energies, 3 runs (7 atoms, 64 k-points): from 4 s (bands at 11 k-points) to 10 s (bands at 14 k-points) on 4 vCPUs (Intel Xeon), summing to 24 s.", "r²SCAN+SOC single point with band energies, 3 runs (7 atoms, 64 k-points): from 5 s (bands at 30 k-points) to 25 s (bands at 183 k-points) on 16 vCPUs (AMD EPYC), summing to 47 s.", "r²SCAN+SOC single point with band energies, 12 runs (7 atoms, 64 k-points): from 76 s to 1.7 min (both of those: bands at 239 k-points) on 4 vCPUs (Intel Xeon), summing to 18 min.", "BoltzTraP2, band interpolation and Boltzmann transport, 3 runs (7 atoms, 6 bands): from 41 s (1,660 irreducible k-points) to 2.8 min (3,300 irreducible k-points) on 4 vCPUs (AMD EPYC), summing to 5.7 min.", "Together these used 1.8 vCPU-hours."]}}